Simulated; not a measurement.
{"formula": "AgGaGe2Se6", "space_group": "Cc", "property": "band gap", "method": {"name": "HSE06, without phonons or spin–orbit coupling, but for the values that name the coupling", "program": "dft", "known_error": "In our tests on 80 compounds of Cu or Ag, HSE06 missed the measured gap by 0.35 eV on average, and was usually too narrow."}, "notes": ["HSE06's band edges were sought on its k-mesh, at points where the ground state's bands lie at or near their edges, and where its own levels pointed to a narrower gap. So a place that symmetry doesn't fix is usually taken from those bands, and is only rough.", "Coordinates of k are in the reciprocal axes of the conventional cell."], "structure": {"cell": {"a": 7.082, "b": 12.44, "c": 12.41, "beta": 105.43}, "sites": [["Ag", "4a", 0, 0.2055, 0], ["Ga", "4a", 0.0618, 0.124, 0.5853], ["Ge", "4a", 0.2207, 0.0035, 0.8574], ["Ge", "4a", 0.4325, 0.2552, 0.8046], ["Se", "4a", 0.0198, 0.4276, 0.3353], ["Se", "4a", 0.2361, 0.0324, 0.0468], ["Se", "4a", 0.24, 0.2927, 0.6218], ["Se", "4a", 0.2572, 0.1819, 0.3164], ["Se", "4a", 0.2788, 0.3369, 0.932], ["Se", "4a", 0.4339, 0.4259, 0.2388]], "relaxed_in": "r²SCAN+rVV10", "starting_structure": "a calculated one from the Materials Project"}, "values": {"band_gap_eV": 2.16, "gap_type": "indirect, but nearly direct", "valence_top_at": "near k = (0.2, 0.69, −0.47)", "conduction_bottom_at": "Γ", "least_direct_gap_eV": 2.19, "least_direct_gap_at": "near k = (0.11, 0, 0.11)", "band_gap_with_spin_orbit_eV": 2.15}, "measured": ["Measured on AgGaGe2Se6 (Fdd2): optical gap 2.24 eV (single crystal, 200 K).", "Measured on AgGaGe2Se6 (Fdd2): optical gap 2.15 eV (single crystal, 300 K).", "Measured on AgGaGe2Se6 (phase not stated): optical gap 2.32 eV (single crystal, 100 K, photon energy at absorption coefficient 300 cm-1, optical absorption edge).", "Measured on AgGaGe2Se6 (Fdd2): optical gap 2.16 eV (single crystal, 300 K, at fixed absorption level 300 cm-1, optical transmission)."], "ground_state": {"method": "r²SCAN+rVV10", "program": "dft", "energy_above_hull_meV_per_atom": 18, "band_gap_eV": 1.49, "magnetic_order": "none"}, "notes_on_the_results": {"notes": ["The gap with spin–orbit coupling is HSE06's, less the 0.01 eV that the coupling takes from the gap in r²SCAN on this structure."]}, "run_times": {"this_property": ["HSE06 single point with band energies (20 atoms, 45 k-points, bands at 8 k-points): 98 s on 32 vCPUs (AMD EPYC).", "r²SCAN single point, 2 runs (20 atoms): 38 s (24 k-points) and 62 s (75 k-points) on 4 vCPUs.", "r²SCAN single point with band energies, 3 runs (20 atoms, 24 k-points): from 54 s (bands at 35 k-points) to 69 s (bands at 25 k-points) on 4 vCPUs, summing to 3.0 min.", "r²SCAN+SOC single point with band energies (20 atoms, 24 k-points, with a search for the band edges over many further k-points): 3.2 min on 16 vCPUs (AMD EPYC).", "Together these used 2.0 vCPU-hours.", "Of these, the runs added for a study of the band edges with spin–orbit coupling (methods run: r²SCAN, r²SCAN+SOC) used 70 vCPU-minutes.", "A calculation may also rest on runs that weren't added for it."]}}